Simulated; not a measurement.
{"formula": "Cs", "space_group": "Im-3m", "property": "relaxed structure and ground state", "method": {"name": "vdW-DF2", "program": "VASP 6.6.1", "in_general": "The crystal is relaxed with density functional theory in VASP, a plane-wave PAW code, using vdW-DF2, a nonlocal van der Waals functional, with spin. DFT starts from a learned potential's guess (PET-MAD or PET-OMat) where that lies near the starting structure, and from the starting structure too where the guess goes far. A few collinear magnetic orders are tried wherever a moment survives, and the relaxation keeps the starting symmetry unless such an order lowers it. All this is at 0 K, for perfectly ordered crystals, without zero-point energy, spin–orbit coupling or a Hubbard U. VASP gives the energies, forces and stresses, and our own optimiser moves the atoms and the cell, with the stress corrected for the finite cutoff."}, "structure": {"cell": {"a": 5.99}, "sites": [["Cs", "2a", 0, 0, 0]], "relaxed_in": "vdW-DF2", "starting_structure": "a measured one from the Crystallography Open Database", "before_relaxation": {"space_group": "Im-3m", "cell": {"a": 6.067}, "sites": [["Cs", "2a", 0, 0, 0]]}}, "values": {"volume_Å3_per_atom": 107.46, "density_g_per_cm3": 2.05, "formation_energy_eV_per_atom": 0.0, "band_gap_eV": 0.0, "magnetic_order": "none"}, "measured": ["Measured at 78 K: a = 6.067 Å (Barrett, Acta Crystallographica, 1956; COD 9011011). The relaxed volume is 3.8% smaller."], "notes_on_the_results": {"notes": ["Relaxed Cs: space group Im-3m, 1 atom in the primitive cell, 107.46 Å³ per atom, 2.05 g/cm³", "Neighbours: Cs has 8 Cs at 5.19 Å [cube].", "Formation energy: 0.000 eV per atom, from bcc Cs (space group Im-3m).", "Magnetism: no moments survive from a start with parallel spins.", "Band gap (vdW-DF2): none, so it is a metal. The density of states at the Fermi level, averaged over about 0.1 eV, is 1.42 per eV per atom."]}, "run_times": {"this_calculation": ["VASP, vdW-DF2 single point (1 atom, 32 k-points, spin-polarised, light settings): 16 s on 16 vCPUs (Intel Xeon).", "The learned potential PET-OMat, finite-difference Hessian to precondition DFT's relaxation, 2 runs (1 atom): 9 s each on 4 vCPUs (AMD EPYC).", "VASP, vdW-DF2 relaxation, 2 runs (1 atom): 55 s (10×10×10 k-mesh, 3 steps) and 58 s (8×8×8 k-mesh, 5 steps) on 16 vCPUs.", "VASP, vdW-DF2 single point with band energies (1 atom, 8×8×8 k-mesh, bands at 50 k-points): 27 s on 16 vCPUs (Intel Xeon).", "Together these used 43 vCPU-minutes."]}}